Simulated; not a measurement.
{"material": "amorphous Si₅₁H₃₁N₁₈ at 1.898 g/cm³", "family": "covalent amorphous films", "design": {"base": "Si", "second": "N", "second_percent": 18, "third": "H", "third_percent": 31, "fourth": null, "fourth_percent": 0, "packing": 81}, "nominal_atomic_percent": {"H": 31.0, "N": 18.0, "Si": 51.0}, "method": "One cell of this glass, which learned potentials quenched from the melt and DFT then relaxed. One cell's values scatter about the glass's. Springs hindered gas molecules from forming while it was hot, and where there is Si they also hinder any O from bonding to C or H. The density is an input. So fast a quench leaves far more dangling bonds than a real film has, and the composition may really crystallise or unmix. VASP then calculated the cells in r²SCAN+rVV10 at one k-point, without spin. A cell counts as relaxed if no force is over 0.15 eV/Å. A learned potential proposes how the ions follow a strain or a field, and directions in which it slides are pinned. That can leave one cell's modulus a fifth too high. The moduli are Voigt's averages, an upper bound. Neighbours are counted within 0.4 Å of the sum of their covalent radii but not across four-membered rings, and their means are over the atoms other than hydrogen. The mean bond length averages each kind of bond's median, and leaves out bonds to hydrogen. The formation energy is from the elements' crystals and molecules, whose runs had their own cutoff and k-meshes, with no correction. The electrons' responses are plain r²SCAN's. The spectrum is of independent electrons on a finer mesh, with the empty bands raised by HSE06's shift. The index is at 633 nm, from ε∞ in a finite field, with that spectrum's dispersion. A defect's absorption can pull a cell's index below √ε∞.", "check_against_measurements": {"summary": "Against measurements on deposited films, at their measured densities, this method's mean error, and its root-mean-square error in a change, were: Young's modulus 15% high and 31% (9 cases, and 4 with no value); index 31% high and 76% (10 cases, and 7 with no value); dielectric constant κ 4% low and 23% (13 cases, and 1 with no value). Over amorphous materials of all sorts, they were 1% high and 2% for 50 bond lengths, and 1% high and 13% for 53 coordination numbers. The index did no better than predicting no change. No formation energy or thermal conductivity was compared.", "properties": {"Young's modulus": {"bar": "missed, with an error in a change of 31%, against a bar of 22% and 143% for predicting no change", "least_change_taken_as_resolved": "37%"}, "dielectric constant κ": {"bar": "missed, with an error in a change of 23%, against a bar of 15% and 40% for predicting no change", "least_change_taken_as_resolved": "27%"}, "mean bond length": {"bar": "missed, with an error in a change of 2.7% among films, against a bar of 2% and 22% for predicting no change", "least_change_taken_as_resolved": "4%"}, "mean coordination number": {"bar": "missed, with an error in a change of 13% (15% among films), against a bar of 10% and 69% for predicting no change", "least_change_taken_as_resolved": "17%"}}, "failed": {"refractive index": "an error in a change of 76%, against a bar of 3.5% and 18% for predicting no change"}}, "atoms_in_the_cell": {"H": 39, "N": 23, "Si": 65}, "density_g_per_cm3": 1.898, "youngs_modulus_gpa": 65.09, "mean_coordination": 3.739, "mean_bond_length_angstrom": 2.094, "formation_energy_ev_per_atom": -0.215, "pressure_gpa": -0.573, "bulk_modulus_gpa": 36.315, "shear_modulus_gpa": 27.092, "hse06_gap_between_levels_at_gamma_ev": 0.837, "failures": ["It gave no response to a field. Its ε∞ was very uneven or far too large, as a level in the gap can make it, and is left out."], "structure_from_the_learned_potential": {"cubic_cell_side_angstrom": 12.415, "positions_angstrom": {"H": [[7.543, 12.163, 0.716], [9.544, 0.966, 10.925], [2.559, 0.245, 1.127], [12.075, 12.057, 1.984], [12.41, 1.09, 6.534], [12.327, 12.369, 11.987], [11.976, 3.17, 9.497], [6.276, 6.664, 10.499], [3.849, 7.009, 0.236], [1.816, 0.783, 7.78], [2.937, 6.782, 9.185], [8.319, 8.411, 4.576], [1.957, 4.975, 10.43], [3.523, 5.244, 6.989], [11.086, 2.541, 0.045], [4.93, 0.362, 0.825], [0.73, 0.606, 9.845], [11.235, 3.005, 5.967], [8.384, 2.153, 9.598], [11.217, 5.625, 5.088], [10.692, 9.987, 12.0], [4.582, 8.515, 5.745], [6.136, 0.99, 3.118], [4.119, 3.72, 1.517], [9.593, 5.047, 8.115], [4.821, 4.627, 9.639], [2.382, 3.332, 8.94], [4.818, 2.45, 10.615], [10.811, 3.437, 10.606], [5.412, 5.574, 3.128], [0.947, 4.178, 0.804], [7.52, 4.631, 9.053], [10.189, 0.411, 0.751], [8.193, 6.476, 7.158], [8.937, 2.435, 1.118], [5.05, 2.377, 1.869], [3.23, 2.151, 3.606], [6.507, 5.011, 0.483], [9.581, 2.603, 8.646]], "N": [[4.891, 3.356, 2.054], [7.688, 4.03, 6.476], [4.489, 4.019, 4.919], [8.599, 2.25, 8.597], [5.933, 2.725, 8.233], [6.543, 1.596, 5.656], [9.175, 2.189, 4.819], [7.912, 12.057, 4.425], [11.084, 1.963, 2.64], [9.818, 4.348, 3.07], [2.123, 2.481, 5.906], [11.055, 3.572, 9.629], [11.8, 3.132, 5.118], [8.239, 5.997, 4.599], [9.599, 0.077, 6.778], [4.278, 0.809, 7.026], [0.846, 0.727, 4.036], [10.638, 12.201, 4.248], [6.901, 0.091, 8.033], [3.191, 2.863, 8.552], [7.078, 3.684, 3.777], [4.937, 11.724, 4.66], [5.834, 6.281, 6.29]], "Si": [[4.339, 5.547, 5.789], [8.625, 0.379, 8.154], [9.414, 10.315, 11.275], [10.694, 5.366, 1.942], [0.067, 4.912, 5.433], [1.627, 11.513, 4.23], [6.036, 9.305, 12.301], [9.957, 12.205, 10.068], [2.974, 3.236, 4.563], [0.874, 7.494, 0.693], [5.889, 1.317, 7.248], [7.597, 2.864, 5.188], [10.405, 2.942, 3.853], [3.089, 8.157, 0.838], [7.386, 9.481, 6.365], [0.334, 10.191, 7.788], [0.299, 7.718, 10.82], [1.643, 6.171, 9.586], [9.296, 0.457, 5.072], [9.34, 7.335, 4.406], [10.449, 6.91, 10.608], [7.475, 5.73, 6.124], [8.155, 4.933, 3.246], [8.868, 8.499, 9.909], [6.576, 8.123, 10.361], [8.132, 9.323, 2.299], [10.471, 7.762, 6.344], [4.352, 11.583, 6.355], [5.446, 4.133, 3.454], [6.159, 10.907, 7.662], [2.854, 1.717, 7.325], [1.696, 5.134, 3.762], [10.68, 10.463, 4.735], [6.334, 0.329, 4.42], [5.106, 9.112, 8.83], [0.218, 7.996, 6.896], [3.814, 11.853, 1.185], [2.18, 10.639, 6.325], [10.789, 5.198, 8.983], [10.292, 1.839, 1.083], [3.87, 11.006, 3.422], [1.718, 8.564, 5.237], [3.287, 10.4, 9.838], [8.29, 10.334, 4.382], [3.118, 6.952, 4.349], [11.936, 9.113, 1.627], [0.649, 1.754, 5.395], [10.552, 10.934, 7.0], [5.615, 8.012, 6.692], [9.45, 6.346, 0.3], [3.837, 10.051, 12.086], [12.32, 11.992, 10.545], [7.338, 5.967, 1.263], [10.083, 7.842, 2.179], [9.24, 9.124, 7.693], [0.27, 5.786, 7.718], [6.271, 8.007, 1.838], [0.588, 5.343, 1.673], [0.956, 9.93, 10.011], [11.778, 0.457, 3.165], [0.261, 9.676, 3.736], [4.677, 3.189, 9.335], [7.407, 3.544, 8.079], [7.8, 10.714, 0.449], [4.171, 8.511, 2.897]]}}, "structure_relaxed_by_dft": {"cubic_cell_side_angstrom": 12.415, "positions_angstrom": {"H": [[7.55, 12.135, 0.676], [9.54, 0.936, 10.95], [2.65, 0.305, 1.136], [12.073, 12.087, 1.974], [12.402, 1.108, 6.586], [12.335, 0.054, 11.881], [12.116, 3.215, 9.592], [6.257, 6.627, 10.504], [3.882, 7.018, 0.211], [1.825, 0.775, 7.763], [2.997, 6.817, 9.28], [8.236, 8.388, 4.4], [1.985, 4.993, 10.491], [3.463, 5.246, 6.98], [11.02, 2.593, 0.081], [5.021, 0.314, 0.895], [0.651, 0.561, 9.657], [11.235, 3.018, 6.013], [8.474, 2.155, 9.602], [11.307, 5.667, 5.086], [10.684, 9.921, 11.917], [4.555, 8.492, 5.751], [6.107, 0.998, 3.142], [4.3, 3.871, 1.381], [9.657, 4.908, 8.089], [4.838, 4.521, 9.773], [2.606, 3.767, 8.423], [4.695, 2.218, 10.531], [10.87, 3.4, 10.63], [5.408, 5.586, 3.102], [0.826, 4.201, 0.812], [7.542, 4.626, 9.108], [10.158, 0.434, 0.781], [8.134, 6.449, 7.245], [8.879, 2.442, 1.183], [4.866, 2.375, 1.891], [3.242, 2.101, 3.595], [6.572, 4.98, 0.502], [9.629, 2.583, 8.592]], "N": [[4.845, 3.369, 2.066], [7.665, 4.024, 6.504], [4.48, 4.011, 4.921], [8.645, 2.242, 8.59], [5.971, 2.695, 8.281], [6.539, 1.589, 5.677], [9.162, 2.199, 4.828], [7.903, 12.045, 4.471], [11.07, 1.986, 2.666], [9.806, 4.378, 3.106], [2.133, 2.467, 5.888], [11.163, 3.559, 9.669], [11.796, 3.147, 5.158], [8.217, 6.02, 4.628], [9.624, 0.08, 6.784], [4.284, 0.806, 7.059], [0.825, 0.724, 4.063], [10.62, 12.205, 4.231], [6.922, 0.056, 8.026], [3.2, 2.946, 8.463], [7.066, 3.7, 3.806], [4.918, 11.724, 4.69], [5.806, 6.273, 6.298]], "Si": [[4.315, 5.538, 5.797], [8.64, 0.358, 8.163], [9.39, 10.268, 11.238], [10.662, 5.414, 1.978], [0.124, 4.914, 5.452], [1.618, 11.505, 4.221], [6.012, 9.284, 12.286], [9.931, 12.179, 10.079], [2.975, 3.213, 4.523], [0.865, 7.535, 0.705], [5.904, 1.3, 7.276], [7.583, 2.867, 5.212], [10.401, 2.968, 3.883], [3.103, 8.16, 0.815], [7.366, 9.474, 6.344], [0.346, 10.141, 7.785], [0.284, 7.712, 10.819], [1.694, 6.178, 9.623], [9.296, 0.467, 5.083], [9.337, 7.375, 4.466], [10.432, 6.9, 10.554], [7.459, 5.728, 6.156], [8.137, 4.958, 3.281], [8.827, 8.482, 9.849], [6.541, 8.087, 10.344], [8.127, 9.321, 2.308], [10.364, 7.475, 6.509], [4.336, 11.579, 6.389], [5.436, 4.141, 3.451], [6.156, 10.873, 7.678], [2.857, 1.73, 7.316], [1.715, 5.117, 3.744], [10.67, 10.462, 4.738], [6.326, 0.324, 4.44], [5.054, 9.112, 8.839], [0.134, 7.968, 6.852], [3.86, 11.842, 1.209], [2.175, 10.617, 6.309], [10.832, 5.152, 8.967], [10.247, 1.868, 1.123], [3.874, 10.975, 3.431], [1.663, 8.551, 5.23], [3.287, 10.536, 9.823], [8.277, 10.321, 4.387], [3.112, 6.964, 4.358], [11.942, 9.227, 1.564], [0.642, 1.744, 5.429], [10.573, 10.918, 7.005], [5.599, 8.007, 6.706], [9.466, 6.412, 0.307], [3.822, 10.067, 12.071], [12.297, 11.984, 10.466], [7.361, 5.98, 1.275], [10.101, 7.921, 2.138], [9.236, 9.131, 7.65], [0.329, 5.793, 7.746], [6.266, 8.008, 1.839], [0.565, 5.384, 1.695], [0.977, 9.914, 10.02], [11.767, 0.47, 3.168], [0.24, 9.657, 3.712], [4.659, 3.112, 9.348], [7.426, 3.544, 8.117], [7.795, 10.683, 0.432], [4.173, 8.497, 2.896]]}}, "run_times": ["melt and quenches on learned NEPs in LAMMPS, and an anneal on PET-MAD-S 1.6, 6 runs (126 to 131 atoms): 3,127 to 6,322 s each on 4 vCPUs (AMD EPYC, Intel Xeon).", "r²SCAN+rVV10 relaxation in VASP, 6 runs (126 to 131 atoms): 520 to 3,075 s each on 16 vCPUs (AMD EPYC).", "r²SCAN response to a field in VASP, 4 runs (126 to 131 atoms): 1,067 to 3,560 s each on 16 vCPUs (AMD EPYC, Intel Xeon).", "r²SCAN+rVV10 force constants in VASP, 3 runs (126 to 131 atoms): 859 to 1,040 s each on 16 vCPUs (AMD EPYC).", "r²SCAN+rVV10 elastic constants in VASP, 6 runs (126 to 131 atoms): 922 to 2,237 s each on 16 vCPUs (AMD EPYC, Intel Xeon).", "HSE06 levels in VASP, 4 runs (126 to 131 atoms): 145 to 156 s each on 16 vCPUs (AMD EPYC).", "r²SCAN optical spectrum in VASP, 4 runs (126 to 131 atoms): 473 to 676 s each on 16 vCPUs (AMD EPYC, Intel Xeon).", "r²SCAN+rVV10 force constants in VASP, with no result: 388 s on 16 vCPUs (Intel Xeon)."]}